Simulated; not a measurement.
{"formula": "RhCuGe", "space_group": "P4/nmm", "property": "Bader charges", "method": {"name": "r²SCAN, with Bader's analysis of the density", "program": "our DFT code", "known_error": "In our tests on over 100 crystals, our DFT code's and VASP's mean charges of an element differed by 0.01 e in the median, and by about 0.3 e at most, in perchlorates, where our DFT code's match a calculation with all the electrons."}, "notes": ["A Bader charge is not an oxidation state: in a salt it's usually smaller, and in an alloy it also counts how the atoms share the space.", "Our own script averages the atoms' charges, and gives any maximum of the density on a bond between two like atoms of a non-metal or metalloid to those atoms.", "Electrons between the atoms, as in an electride, count as an atom's unless the density has a maximum there."], "structure": {"origin_choice": 2, "cell": {"a": 3.569, "c": 6.331}, "sites": [["Rh", "2c", 0.25, 0.25, 0.3461], ["Cu", "2a", 0.75, 0.25, 0], ["Ge", "2c", 0.25, 0.25, 0.7251]], "relaxed_in": "r²SCAN", "starting_structure": "a calculated one from the Alexandria database"}, "values": {"mean_charges_e": {"Rh": -0.3, "Cu": 0.07, "Ge": 0.23}, "mean_basin_volumes_Å3": {"Rh": 16.3, "Cu": 11.0, "Ge": 13.1}}, "ground_state": {"method": "r²SCAN", "program": "our DFT code", "energy_above_hull_meV_per_atom": 55, "magnetic_order": "none"}, "run_times": {"this_property": ["Our DFT code, r²SCAN single point with Bader charges (6 atoms, 1,152 k-points): 21 s on 4 vCPUs (AMD EPYC)."]}}